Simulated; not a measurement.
{"formula": "Ba2OsO5(OH)", "space_group": "Cm", "property": "orbital make-up of the electronic states", "method": {"name": "r²SCAN, with Löwdin's projections of the states", "program": "our DFT code", "known_error": "In our tests on 61 crystals, our DFT code and VASP agreed within 0.05 eV on a centre and 1 point on a share nine times in ten, but another choice of orbitals often changes a share by 10 to 60% of itself, and typically moves a centre by 0.1 eV, or by 0.3 for an early metal's d and 0.7 for a metal's p."}, "notes": ["Our DFT code projects the states on free atoms' orbitals, made orthogonal by Löwdin's method, and our own script averages over energy, so counts and shares are approximate.", "A shell's centre is the mean energy of the middle 80% of its filled states, over all its element's atoms, and its marks are the means around their 10% and 90% points. Its count includes its share of the bonds, so a formally empty shell has one too.", "What a shell has below the lowest energy that is counted, as in the 2s bands of N, O and F, is left out, so its count can be short.", "Energies are from the valence-band top, and states are counted down to −12 eV, or −17 for Ba 5p. A shell may have gaps between its marks, so its centre is a mean and needn't be a level. Weight in a distant band can pull a mark far out, and the centre too.", "The shares of the highest filled and the lowest empty state are means over any states that are degenerate with them. Those within 0.3 eV can differ, since a flatter band nearby can outweigh that state.", "The rest of the states lies in shells that aren't named, such as most elements' outer s, or in no orbital, as between the atoms. Most metals' empty p shells aren't projected on, so their neighbours' counts and shares take in part of that weight.", "The empty d shell of Ba is projected on for the shares, and not for the counts.", "The d shell of Ba is wide enough to take in part of the neighbours' states, so its weight in the filled states can be too high.", "These states are calculated without spin–orbit coupling, which would split Ba 5p and Os 5d.", "The remaining notes are on the crystal's structure and ground state.", "The magnetic orders were compared without spin–orbit coupling, which is strong on Os, and can change which is lowest.", "r²SCAN can choose the wrong magnetic order, or give one to a crystal that really has none."], "caution": "The crystal's structure or ground state is in some doubt; see the notes after the results.", "values": {"filled_shells": {"Ba 5p": {"electrons_per_atom": 5.9, "centre_eV": -11.91, "lower_mark_eV": -12.2, "upper_mark_eV": -10.8}, "Os 5d": {"electrons_per_atom": 4.8, "centre_eV": -6.37, "lower_mark_eV": -7.3, "upper_mark_eV": -2.9}, "O 2p": {"electrons_per_atom": 4.9, "centre_eV": -3.6, "lower_mark_eV": -6.8, "upper_mark_eV": -2.0}, "H 1s": {"electrons_per_atom": 0.3, "centre_eV": -6.97, "lower_mark_eV": -7.8, "upper_mark_eV": -4.6}}, "shares_within_0.3_eV_of_the_valence_band_top_percent": {"O 2p": 48, "Os 5d": 43, "Ba 5d": 5, "the rest": 3}, "shares_within_0.3_eV_of_the_conduction_band_bottom_percent": {"Os 5d": 47, "O 2p": 43, "Ba 5d": 6, "the rest": 4}, "shares_of_the_highest_filled_state_percent": {"O 2p": 52, "Os 5d": 42, "Ba 5d": 2, "the rest": 4}, "shares_of_the_lowest_empty_state_percent": {"Os 5d": 49, "O 2p": 38, "Ba 5d": 10, "the rest": 4}}, "structure": {"cell": {"a": 8.005, "b": 9.055, "c": 5.479, "beta": 133.03}, "sites": [["Ba", "4b", 0, 0.2367, 0], ["Os", "2a", 0.5013, 0, 0.5041], ["O", "2a", 0.1829, 0, 0.3986], ["O", "2a", 0.2842, 0, 0.0513], ["O", "2a", 0.6197, 0, 0.9236], ["O", "2a", 0.7565, 0, 0.5733], ["O", "4b", 0.4972, 0.2108, 0.5021], ["H", "2a", 0.1889, 0, 0.5813]], "relaxed_in": "r²SCAN", "starting_structure": "a calculated one from the Alexandria database"}, "ground_state": {"method": "r²SCAN", "program": "our DFT code", "energy_above_hull_meV_per_atom": 0, "magnetic_order": "antiferromagnetic"}, "notes_on_the_results": {"notes": ["The highest energy at which Ba 5p holds most of the states is −11.56 eV, and the next band begins 3.60 eV above that.", "The remaining notes are on the crystal's structure and ground state.", "Without a U, the gap in r²SCAN of a compound with moments on an open d shell can be several times too narrow."]}, "run_times": {"this_property": ["Our DFT code, r²SCAN single point with density of states, 2 runs (20 atoms, 100 k-points, 700-point k-mesh for the density of states, spin-polarised): 3.4 to 5.2 min each on 16 vCPUs (Intel Xeon).", "Of these, the runs added for the analysis of the shells (methods run: r²SCAN) used 83 vCPU-minutes.", "Of these, the runs added for the analysis of the band edges (methods run: r²SCAN) used 54 vCPU-minutes.", "A calculation may also rest on runs that weren't added for it."]}}